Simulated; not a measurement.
{"formula": "UO2", "space_group": "Fm-3m", "property": "the gap and the moments in a hybrid functional", "method": {"name": "a hybrid functional, starting from the crystal as relaxed in r²SCAN+U (U = 1 eV on uranium)", "program": "dft", "settings": {"hybrid": "PBE0"}, "run_in": "PBE0", "as_run": ["The DFT code calculated the crystal as relaxed in r²SCAN+U, with no atom moved and in its magnetic order, in PBE0, which has 25% exact exchange at every range, with the rest of exchange and correlation from PBE."], "in_general": "Bands and any moments are made self-consistent in the hybrid from the ground state's magnetic order, with atoms held and without spin–orbit coupling. The less a crystal screens, the more exact exchange it needs. In our tests against 125 nonmagnetic solids' measured gaps, HSE06 was mostly nearer where PBE0 gave under 5 eV, which averaged 0.5 too wide. PBE0 was nearer above. Beyond 6.5 eV both fell short. The DFT code gives the levels and the moments, and our own scripts find the band edges among them."}, "notes": ["The DFT code calculated the crystal as relaxed in r²SCAN+U, with no atom moved and in its magnetic order, in PBE0, which has 25% exact exchange at every range, with the rest of exchange and correlation from PBE."], "structure": {"cell": {"a": 5.486}, "sites": [["U", "4a", 0, 0, 0], ["O", "8c", 0.25, 0.25, 0.25]], "relaxed_in": "r²SCAN+U (U = 1 eV on uranium)", "starting_structure": "a measured one from the Crystallography Open Database"}, "values": {"band_gap_by_PBE0_in_eV": 3.28}, "notes_on_the_results": {"notes": ["Band gap (PBE0): 3.28 eV, direct. That is in the zone of the magnetic cell, which is twice as large as the crystal's primitive cell and folds its bands. r²SCAN+U's own gap is 1.21 eV, and its least direct gap is 1.26 eV.", "Moments in PBE0: U 1.72 (1.70 before) μB, with a net moment of 0.00 μB per formula unit."]}, "run_times": {"this_calculation": ["PBE0 single point with band energies, 2 runs (6 atoms, 100 k-points, bands at 5 k-points, spin-polarised): 1.7 to 2.8 min each on 16 vCPUs (Intel Xeon).", "PBEsol+U single point, 2 runs (6 atoms, 32 k-points, spin-polarised): 2 to 5 s each on 4 vCPUs (AMD EPYC).", "PBEsol+U search for the lowest filling of the orbitals (6 atoms, 32 k-points, spin-polarised, light settings): 10 s on 4 vCPUs (AMD EPYC).", "Together these used 74 vCPU-minutes."]}}